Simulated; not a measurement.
{"material": "amorphous Hf₅₀Lu₃₉Si₁₁ oxynitride with 47% N", "nominal_atomic_percent": {"Hf": 20.31, "Lu": 15.84, "N": 27.91, "O": 31.47, "Si": 4.47}, "how_its_cells_were_made": "The learned potential PET-MAD-S 1.6 cooled 6 melts of about 100 atoms (starting temperature 4400 to 4500 K) at 98 to 300 K/ps, with its pressure corrected to DFT's, to 45% of their starting temperature, and then to 300 K in a few ps. VASP, in r²SCAN+rVV10 without spin, then relaxed each glass's atoms and volume at 0 K. Springs kept the hot anions from pairing. So fast a quench leaves more disorder than a real glass has, and the composition may really crystallise or unmix.", "cell": "Number 5 of 6. One cell's values scatter about the glass's.", "atoms_in_the_cell": {"Hf": 20, "Lu": 16, "N": 28, "O": 30, "Si": 4}, "structure": {"method": "A learned potential's quench, last relaxed in r²SCAN+rVV10 by our DFT code.", "cubic_cell_side_angstrom": 10.933, "positions_angstrom": {"Hf": [[3.98, 2.38, 5.33], [3.99, 4.99, 7.6], [9.64, 3.94, 1.96], [2.27, 0.25, 10.79], [1.71, 5.96, 2.06], [4.19, 2.59, 10.49], [1.34, 4.02, 9.95], [4.35, 7.98, 2.34], [7.01, 4.17, 7.22], [6.42, 7.03, 4.84], [3.31, 7.37, 5.22], [9.03, 5.52, 5.07], [3.87, 9.96, 8.23], [0.09, 9.82, 8.25], [1.25, 4.75, 5.09], [2.24, 7.98, 10.42], [7.91, 9.94, 9.17], [10.23, 1.05, 0.36], [7.24, 1.68, 1.07], [1.16, 6.64, 7.77]], "Lu": [[9.97, 7.0, 10.72], [4.39, 5.65, 10.56], [6.35, 7.32, 8.14], [7.6, 9.62, 2.48], [7.58, 2.03, 4.53], [1.87, 1.91, 7.72], [1.36, 9.15, 2.38], [6.06, 4.73, 2.53], [5.12, 10.27, 0.24], [7.56, 4.33, 10.21], [1.83, 2.76, 1.88], [1.89, 10.35, 5.57], [5.69, 1.32, 7.69], [8.91, 9.58, 5.52], [5.02, 10.27, 4.91], [9.46, 1.6, 7.55]], "N": [[3.32, 6.79, 1.1], [5.12, 3.61, 6.51], [7.49, 5.73, 3.74], [3.6, 1.38, 1.23], [4.18, 0.72, 9.51], [10.7, 5.35, 6.54], [5.94, 3.21, 0.38], [1.22, 1.98, 10.55], [2.06, 9.89, 9.18], [4.71, 6.54, 3.75], [9.73, 0.07, 9.44], [0.77, 7.52, 1.02], [6.03, 8.64, 1.34], [6.02, 0.5, 2.43], [6.93, 9.04, 4.55], [1.02, 8.34, 6.42], [0.1, 5.5, 9.25], [0.48, 0.35, 6.93], [7.41, 2.46, 8.21], [5.82, 5.34, 8.76], [7.69, 8.0, 9.9], [3.25, 9.02, 3.73], [2.51, 5.77, 6.34], [10.92, 3.07, 8.23], [3.58, 0.78, 6.65], [3.14, 3.56, 8.85], [2.83, 6.44, 9.12], [1.35, 6.85, 4.01]], "O": [[4.99, 6.92, 6.45], [10.72, 2.25, 2.11], [8.87, 2.65, 0.18], [6.95, 0.21, 10.54], [5.9, 1.2, 5.46], [8.3, 3.66, 5.69], [3.04, 4.09, 0.5], [6.39, 6.08, 0.66], [8.96, 5.26, 0.61], [2.09, 3.0, 5.78], [10.35, 4.67, 3.74], [9.03, 9.25, 7.55], [8.52, 7.91, 1.43], [9.68, 7.53, 4.91], [0.61, 4.51, 1.04], [3.7, 9.13, 6.34], [8.77, 0.31, 1.63], [7.55, 6.32, 6.46], [3.11, 9.46, 0.87], [2.17, 4.28, 3.3], [8.66, 4.87, 8.41], [4.92, 2.9, 3.33], [7.8, 3.08, 2.61], [3.58, 0.86, 3.85], [0.71, 10.69, 1.1], [6.27, 10.15, 7.88], [8.82, 0.74, 5.54], [0.4, 8.0, 9.25], [0.18, 9.47, 4.2], [4.67, 8.63, 9.53]], "Si": [[4.58, 1.41, 2.62], [7.15, 7.59, 0.56], [10.24, 4.61, 8.05], [0.33, 7.91, 4.9]]}}, "density": {"method": "The volume that VASP's r²SCAN+rVV10 gave after the learned potential's quench.", "known_error": "It was 4% from the measured density (root mean square) in 45 oxide glasses and dense films.", "g_per_cm3": 9.34}, "thermal_conductivity": {"method": "Calculated by the harmonic theory of Allen and Feldman, in r²SCAN+rVV10 without spin, by our plane-wave PAW DFT code. That relaxed the cell's atoms again at its volume, to 0.003 eV/Å, and found its force constants by perturbation theory, at 500 eV and Γ. They were interpolated to 4×4×4 wavevectors, with the long-ranged forces of the Born charges. A mode's diffusivity sums its couplings to the others by the heat flux, and we gave that sum's delta function a Gaussian's standard deviation of 1.1 meV, which is four spacings of the lower half of the modes. The modes have Bose–Einstein statistics, and the structure is frozen at every temperature. Anharmonicity, the long free paths of sound waves, any electrons' heat and a film's interfaces are left out.", "known_error": "It usually reads low, and it failed its check on films. For about 55 bulk oxide glasses at room temperature, it gave a median 0.8 of the measured value, and 0.65 to 1.1 for eight in ten. About a quarter of those were measured as diffusivities, which we multiplied by our own heat capacities. For 19 oxide and nitride films the median was 0.8 too, but that range was 0.5 to 1.6, and it predicted the changes between one laboratory's films no better than assuming none. In–Zn and In–Ga–Zn oxides read 0.45 to 0.75, and no oxide of Hf or Zr could be checked. Other temperatures are nearly unchecked, and the cold values can be much lower still, as Si₃N₄'s was at 100 K.", "at_300_k_w_per_m_k": 0.688, "along_x_y_and_z_at_300_k_w_per_m_k": [0.719, 0.676, 0.669], "by_temperature_w_per_m_k": {"100 K": 0.363, "150 K": 0.479, "200 K": 0.57, "250 K": 0.639, "300 K": 0.688, "400 K": 0.75, "500 K": 0.785, "600 K": 0.806}}, "dielectric_response": {"method": "Perturbation theory in r²SCAN+rVV10 by our DFT code, on a shifted 2×2×2 mesh, with the ions' part from the harmonic modes at Γ. One soft mode can dominate that part in a cell.", "known_error": "These weren't themselves checked against measurements. In 356 oxide cells both constants were a median 2% above those of a method in VASP, whose static constant erred by about 25% against measured oxides. That one was 1.6 to 1.8 times too high for five of nine films with much La or Zr, and only 0.4 to 0.6 of the four highest measured constants, those of Nb₂O₅, SrTa₂O₆, LaLuO₃ and a bismuth borate.", "electronic_dielectric_constant": 5.34, "static_dielectric_constant": 23.6, "mean_born_charges_e": {"Hf": 4.66, "Lu": 3.7, "N": -3.1, "O": -2.62, "Si": 3.29}}, "notes_on_the_results": {"remarks": ["1 of the 6 melts showed Bragg peaks at first, and ended amorphous only when cooled again, faster."]}, "run_times": ["r²SCAN+rVV10 relaxation, perturbation theory with a field and Allen–Feldman sums in our DFT code (98 atoms): 886 s on 16 vCPUs (AMD EPYC)."]}